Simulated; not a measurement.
{"formula": "Cs4Pb3F10", "space_group": "I4/mmm", "property": "spin–orbit splittings at the band edges", "method": {"name": "r²SCAN with spin–orbit coupling", "program": "dft", "known_error": "In our tests on 11 semiconductors with no atom heavier than tellurium, r²SCAN's split-off energies were typically 5% under the measured ones (in Carrier and Wei, arXiv:cond-mat/0403409), while its gaps are usually too narrow, and its spin splittings have had only one test against measurement (Sakano et al., arXiv:1205.3005)."}, "notes": ["The bands, and so the gap, were made self-consistent with spin–orbit coupling, with no atom moved.", "The crystal has an inversion, which with time reversal keeps every level twofold, so no band's spins are split.", "Coordinates of k are in the reciprocal axes of the conventional cell.", "The remaining notes are on the crystal's structure and ground state.", "Without spin–orbit coupling, the gap in r²SCAN of a halide of Tl or Pb is typically about 10% too narrow.", "With spin–orbit coupling a gap in r²SCAN is usually too narrow, so it needn't be nearer the real one than the gap without."], "structure": {"cell": {"a": 4.832, "c": 34.177}, "sites": [["Cs", "4e", 0, 0, 0.296], ["Cs", "4e", 0, 0, 0.4302], ["Pb", "2a", 0, 0, 0], ["Pb", "4e", 0, 0, 0.1423], ["F", "4c", 0, 0.5, 0], ["F", "4e", 0, 0, 0.0707], ["F", "4e", 0, 0, 0.2124], ["F", "8g", 0, 0.5, 0.1412]], "relaxed_in": "r²SCAN", "starting_structure": "a calculated one from the Alexandria database"}, "values": {"r²SCAN_gap_without_the_coupling_eV": 3.42, "r²SCAN_gap_with_the_coupling_eV": 2.43, "valence_top_at": "zone-boundary point k = (0.5, 0.5, 0)", "conduction_bottom_at": "zone-boundary point k = (0.5, 0.5, 0)", "valence_spin_splitting_meV": 0, "valence_spin_splitting_coefficient_α_eV_Å": 0, "conduction_spin_splitting_meV": 0, "conduction_spin_splitting_coefficient_α_eV_Å": 0}, "ground_state": {"method": "r²SCAN", "program": "dft", "energy_above_hull_meV_per_atom": 11, "magnetic_order": "none"}, "notes_on_the_results": {"notes": ["Without the coupling, neither edge is a threefold level that lies clear of the other bands, so no split-off energy is given."]}, "run_times": {"this_property": ["r²SCAN+SOC single point with band energies (17 atoms, 25 k-points, with a search for the band edges over many further k-points): 16 s on 16 vCPUs (Intel Xeon)."]}}